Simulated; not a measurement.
{"molecule": "Hmmp", "what": "How 1-methoxy-2-methyl-2-propanol ionises, takes up an electron and breaks into ions, in the gas", "formula": "C5H12O2", "smiles": "COCC(C)(C)O", "about": "Each species is calculated as one molecule in vacuum, in its lowest form found. Molecules are chosen to fill series, and some have never been made.", "method": {"program": "PySCF 2.15.1, with density fitting. Our own code converges most of its orbitals, by direct minimisation, moves the atoms, and does some of its sums in a faster order.", "structures": "Relaxed in ωB97X-D3(BJ) and def2-TZVP (def2-SVP on C and H past 12 atoms), with core potentials beyond Kr, and with diffuse s and p functions for an anion. Differences of its forces gave the harmonic vibrations. Hirshfeld's charges and spins rest on spherical, spin-restricted Hartree–Fock atoms in their ground configurations, with fractional fillings.", "search": "A neutral's shapes, conformers and spins were searched with the learned potential OrbMol-v2, and then with DFT. Each ion was relaxed in its likely spins, first in def2-SVP, from the neutral's structure, from forms that the potential proposed and, with up to 8 atoms, from stretched and bent ones. It's the lowest form that any start reached, even if its bonds changed. Other isomers weren't searched for, and may lie lower.", "energies": "Differences of single points on those structures, with all electrons and scalar relativity (X2C), in x2c-TZVPPall with diffuse s, p and d functions (on H, x2c-TZVPall with a diffuse s). Each electronic state is the lowest found in ωB97X-D3(BJ), and the other methods start from it. Open shells are unrestricted, and so is a singlet where that was found to lower it. The main method is ωB97M-V, whose VV10 term is added after convergence, and B2GP-PLYP is a double hybrid. Each species has the spin that is lowest in ωB97M-V, unless all three other functionals put another lower. PBE0, and r²SCAN more so, tend to spread a hole or an extra electron too widely, which makes such ions too stable. An anion counts only if it holds its electron, in ωB97M-V and at its own structure, since the energy of one that doesn't depends on the basis.", "CCSD(T)": "On BHandHLYP's determinant of the same state, in x2c-QZVPPall with diffuse s to f functions (on H, x2c-TZVPPall with diffuse s and p). The empty orbitals are cut to the natural ones with fillings over about 10⁻⁴, and MP2 adds the rest. The valence is correlated, with the outer core of groups 1 to 12 and the filled d shell of groups 13 and 14. It isn't extrapolated to a complete basis.", "shared_terms": "Every method's value includes the same spin–orbit shift, from two-component X2C with Boettger's screening, in a split-valence basis, with 30% exact and 70% non-collinear Slater exchange, whose spin part is scaled where a transition metal's spin would otherwise change. In tests that scaling itself lowered a state by up to 0.14 eV (2% of an ionisation energy), and which states had it isn't recorded. The shift can also miss much of a degenerate level's lowering, which matters most in small radicals of heavy metals. Adiabatic values and thresholds are for 0 K, with the same unscaled zero-point energies. Vertical ones have none. An affinity is positive where the anion lies below the neutral.", "neutrals_whose_search_was_refined_in_PBE0-D3(BJ)_in_dft": ["OH", "mmp", "CH3"]}, "checks_against_measurements": ["On 58 measured vertical ionisation energies of main-group molecules (all closed-shell, and mostly halides, hydrides and organics), ωB97M-V is off by a mean of 0.14 eV (1.3%), which passes the limit of 3% that was set beforehand, as do its trends. Its mean signed error is -0.7%, and its largest is 0.64 eV. Its differences between related molecules are 8% off, and 123 of the 123 that are clearly not zero have the right sign. The other methods' mean errors are PBE0-D3(BJ) 2.6% on 58, r²SCAN-D4 3.9% on 58, B2GP-PLYP-D3(BJ) 1.5% on 58, CCSD(T) 0.8% on 57.", "On 34 measured adiabatic ionisation energies of main-group molecules (mostly small hydrides, halides and alkyls, and none of Ga, In, Sn or Zn), ωB97M-V is off by a mean of 0.16 eV (1.6%), which passes the limit of 3% that was set beforehand, as do its trends. Its mean signed error is -1.5%, and its largest is 0.49 eV. Its differences between related molecules are 6% off, and 62 of the 63 that are clearly not zero have the right sign. The other methods' mean errors are PBE0-D3(BJ) 2.0% on 52, r²SCAN-D4 2.6% on 52, B2GP-PLYP-D3(BJ) 1.4% on 52, CCSD(T) 0.7% on 52. Cases that ωB97M-V was probably fitted to don't count for it.", "On 16 measured thresholds of dissociative ionisation (of halomethanes, three hydrides and three carbonyls), ωB97M-V is off by a mean of 0.25 eV (2.1%), which passes the limit of 3% that was set beforehand, as do its trends. Its mean signed error is -2.1%, and its largest is 0.86 eV. Its differences between related molecules are 8% off, and 20 of the 21 that are clearly not zero have the right sign. The other methods' mean errors are PBE0-D3(BJ) 0.8% on 16, r²SCAN-D4 2.1% on 16, B2GP-PLYP-D3(BJ) 4.0% on 16, CCSD(T) 1.0% on 14.", "Vertical affinities and the other thresholds have no check of their own."], "check_of_the_search": "120 of these molecules, of up to 25 atoms, were drawn at random and calculated again from other starts, with twice the search. Of 63 main-group ones, 59 kept their ionisation energies and adiabatic affinity within 0.05 eV (about 0.5% of an ionisation energy), and in 1 a value changed by over 0.2 eV or only one search found the ion. Of 57 with a transition metal, 54 kept their ionisation energies and adiabatic affinity within 0.05 eV (about 0.5% of an ionisation energy), and in none a value changed by over 0.2 eV or only one search found the ion.", "check_in_a_second_code": "Psi4 1.11 repeated ωB97M-V's single points for 56 small molecules drawn at random, from its own first guess and with no search for the electronic state. Of 99 adiabatic ionisation energies and affinities, 88 agree within 0.02 eV (about 0.2% of an ionisation energy, or 1% of an affinity), and 9 differ by over 0.1 eV. In 8 of those Psi4's total energies are the higher, as they would be if it stopped in a higher state. The median difference is 0.3 meV. ", "ionisation": {"vertical_ionisation_energy": {"eV": {"ωB97M-V": 10.0, "PBE0-D3(BJ)": 9.61, "r²SCAN-D4": 9.25, "B2GP-PLYP-D3(BJ)": 10.15, "CCSD(T)": 10.19}, "agreement": "They agree on its sign, and span 0.94 eV (9% of ωB97M-V's).", "of_which_eV": {"spin–orbit": 0.0}}, "adiabatic_ionisation_energy": {"eV": {"ωB97M-V": 8.73, "PBE0-D3(BJ)": 8.55, "r²SCAN-D4": 8.37, "B2GP-PLYP-D3(BJ)": 8.73, "CCSD(T)": 8.93}, "agreement": "They agree on its sign, and span 0.56 eV (6% of ωB97M-V's).", "of_which_eV": {"zero-point": -0.05, "spin–orbit": 0.0}}, "the_ion's_relaxation_from_the_neutral's_structure_in_ωB97M-V_eV": -1.22, "the_orbital_that_is_emptied_in_ωB97M-V": {"percent_on": {"O 2p": 62, "C 2p": 28, "H 1s": 6}, "rms_radius_Å": 1.6, "without_that_electron_it_is_a": "doublet"}}, "attachment": {"notes": ["At the neutral's structure, Hmmp⁻ isn't bound in these calculations, so no vertical affinity is given.", "No form of Hmmp⁻ was found that holds its electron and lies less than 1 eV above Hmmp, in ωB97X-D3(BJ) and without zero-point energy."]}, "breaking": {"a_threshold_is": "The least energy that an electron has to bring, for two parts at rest in their lowest forms. An ion can appear later than that, since no barrier or rate of breaking is calculated, and attachment happens only at the molecule's resonances, which aren't calculated either. A negative threshold means that the step gives out energy. To break a bond into neutrals or an ion pair, an electron usually has to excite the molecule first, which can take several eV more than the energy given. Only the breaks that are listed were calculated, and another, such as one within a ligand or the loss of H2 or HX, may need less.", "breaks": [{"parts": [{"species": "(CH3)2COH", "spins": {"(CH3)2COH": "doublet", "(CH3)2COH⁺": "singlet", "(CH3)2COH⁻": "singlet"}, "in_ωB97M-V_eV": {"adiabatic ionisation energy": 6.04, "adiabatic electron affinity": -0.1}}, {"species": "CH2OMe", "name": "methoxymethyl radical", "spins": {"CH2OMe": "doublet", "CH2OMe⁺": "singlet", "CH2OMe⁻": "singlet"}, "in_ωB97M-V_eV": {"adiabatic ionisation energy": 6.94, "adiabatic electron affinity, to CH2OMe⁻ (rearranged)": 1.77}, "notes": ["CH2OMe⁻ has 1 stretched or broken O–C bond (2.43 Å) and 1 new C–C contact at a bonding distance (1.55 Å).", "In the search's def2-SVP, the lowest form with the neutral's bonds is a singlet 2.4 eV higher, which may not be a minimum."]}], "thresholds": [{"bond dissociation energy at 0 K": "Hmmp → (CH3)2COH + CH2OMe", "eV": {"ωB97M-V": 3.52, "PBE0-D3(BJ)": 3.3, "r²SCAN-D4": 3.13, "B2GP-PLYP-D3(BJ)": 3.43, "CCSD(T)": 3.61}, "agreement": "They agree on its sign, and span 0.48 eV (14% of ωB97M-V's).", "of_which_eV": {"zero-point": -0.25, "spin–orbit": 0.0}}, {"dissociative ionisation": "e⁻ + Hmmp → (CH3)2COH⁺ + CH2OMe + 2 e⁻", "eV": {"ωB97M-V": 9.56, "PBE0-D3(BJ)": 9.48, "r²SCAN-D4": 9.35, "B2GP-PLYP-D3(BJ)": 9.55, "CCSD(T)": 9.79}, "agreement": "They agree on its sign, and span 0.44 eV (5% of ωB97M-V's).", "of_which_eV": {"zero-point": -0.19, "spin–orbit": 0.0}, "dissociation_energy_of_Hmmp⁺_into_these_in_ωB97M-V_eV": 0.84}, {"dissociative ionisation": "e⁻ + Hmmp → (CH3)2COH + CH2OMe⁺ + 2 e⁻", "eV": {"ωB97M-V": 10.46, "PBE0-D3(BJ)": 10.4, "r²SCAN-D4": 10.3, "B2GP-PLYP-D3(BJ)": 10.38, "CCSD(T)": 10.55}, "agreement": "They agree on its sign, and span 0.25 eV (2% of ωB97M-V's).", "of_which_eV": {"zero-point": -0.17, "spin–orbit": 0.0}, "dissociation_energy_of_Hmmp⁺_into_these_in_ωB97M-V_eV": 1.73}, {"dissociative attachment": "e⁻ + Hmmp → (CH3)2COH⁻ + CH2OMe", "eV": {"ωB97M-V": 3.62, "PBE0-D3(BJ)": 3.52, "r²SCAN-D4": 3.31, "B2GP-PLYP-D3(BJ)": 3.54, "CCSD(T)": 3.6}, "agreement": "They agree on its sign, and span 0.31 eV (9% of ωB97M-V's).", "of_which_eV": {"zero-point": -0.34, "spin–orbit": 0.0}}, {"dissociative attachment": "e⁻ + Hmmp → (CH3)2COH + CH2OMe⁻ (rearranged)", "eV": {"ωB97M-V": 1.75, "PBE0-D3(BJ)": 1.59, "r²SCAN-D4": 1.42, "B2GP-PLYP-D3(BJ)": 1.67, "CCSD(T)": 1.79}, "agreement": "They agree on its sign, and span 0.37 eV (21% of ωB97M-V's).", "of_which_eV": {"zero-point": -0.29, "spin–orbit": 0.0}}, {"ion pair": "e⁻ + Hmmp → (CH3)2COH⁺ + CH2OMe⁻ (rearranged) + e⁻", "eV": {"ωB97M-V": 7.8, "PBE0-D3(BJ)": 7.77, "r²SCAN-D4": 7.63, "B2GP-PLYP-D3(BJ)": 7.79, "CCSD(T)": 7.97}, "agreement": "They agree on its sign, and span 0.34 eV (4% of ωB97M-V's).", "of_which_eV": {"zero-point": -0.23, "spin–orbit": 0.0}}]}, {"parts": [{"species": "CH3OCH2C(CH3)2", "spins": {"CH3OCH2C(CH3)2": "doublet", "CH3OCH2C(CH3)2⁺": "singlet", "CH3OCH2C(CH3)2⁻": "singlet"}, "in_ωB97M-V_eV": {"adiabatic ionisation energy": 6.52, "adiabatic electron affinity, to CH3OCH2C(CH3)2⁻ (as loosely held pieces)": 1.1}, "notes": ["CH3OCH2C(CH3)2⁻ has 1 stretched or broken O–C bond (3.08 Å). Without the long bond, its pieces are CH3O (Hirshfeld charge -0.80) and C4H8 (Hirshfeld charge -0.20).", "In the search's def2-SVP, the lowest form with the neutral's bonds is a singlet 1.0 eV higher, which may not be a minimum."]}, {"species": "OH", "name": "hydroxyl radical", "spins": {"OH": "doublet", "OH⁺": "triplet", "OH⁻": "singlet"}, "in_ωB97M-V_eV": {"adiabatic ionisation energy": 12.98, "adiabatic electron affinity": 1.7}}], "thresholds": [{"bond dissociation energy at 0 K": "Hmmp → CH3OCH2C(CH3)2 + OH", "eV": {"ωB97M-V": 4.13, "PBE0-D3(BJ)": 3.92, "r²SCAN-D4": 3.81, "B2GP-PLYP-D3(BJ)": 4.04, "CCSD(T)": 4.17}, "agreement": "They agree on its sign, and span 0.36 eV (9% of ωB97M-V's).", "of_which_eV": {"zero-point": -0.29, "spin–orbit": 0.0}}, {"dissociative ionisation": "e⁻ + Hmmp → CH3OCH2C(CH3)2⁺ + OH + 2 e⁻", "eV": {"ωB97M-V": 10.64, "PBE0-D3(BJ)": 10.54, "r²SCAN-D4": 10.44, "B2GP-PLYP-D3(BJ)": 10.65, "CCSD(T)": 10.89}, "agreement": "They agree on its sign, and span 0.45 eV (4% of ωB97M-V's).", "of_which_eV": {"zero-point": -0.3, "spin–orbit": 0.0}, "dissociation_energy_of_Hmmp⁺_into_these_in_ωB97M-V_eV": 1.92}, {"dissociative ionisation": "e⁻ + Hmmp → CH3OCH2C(CH3)2 + OH⁺ + 2 e⁻", "eV": {"ωB97M-V": 17.1, "PBE0-D3(BJ)": 16.87, "r²SCAN-D4": 16.8, "B2GP-PLYP-D3(BJ)": 16.97, "CCSD(T)": 17.1}, "agreement": "They agree on its sign, and span 0.30 eV (2% of ωB97M-V's).", "of_which_eV": {"zero-point": -0.33, "spin–orbit": 0.0}, "dissociation_energy_of_Hmmp⁺_into_these_in_ωB97M-V_eV": 8.38}, {"dissociative attachment": "e⁻ + Hmmp → CH3OCH2C(CH3)2⁻ (as loosely held pieces) + OH", "eV": {"ωB97M-V": 3.03, "PBE0-D3(BJ)": 3.01, "r²SCAN-D4": 2.85, "B2GP-PLYP-D3(BJ)": 2.93, "CCSD(T)": 2.99}, "agreement": "They agree on its sign, and span 0.18 eV (6% of ωB97M-V's).", "of_which_eV": {"zero-point": -0.44, "spin–orbit": 0.0}}, {"dissociative attachment": "e⁻ + Hmmp → CH3OCH2C(CH3)2 + OH⁻", "eV": {"ωB97M-V": 2.42, "PBE0-D3(BJ)": 2.34, "r²SCAN-D4": 2.2, "B2GP-PLYP-D3(BJ)": 2.3, "CCSD(T)": 2.39}, "agreement": "They agree on its sign, and span 0.22 eV (9% of ωB97M-V's).", "of_which_eV": {"zero-point": -0.28, "spin–orbit": 0.0}}, {"ion pair": "e⁻ + Hmmp → CH3OCH2C(CH3)2⁺ + OH⁻ + e⁻", "eV": {"ωB97M-V": 8.94, "PBE0-D3(BJ)": 8.96, "r²SCAN-D4": 8.83, "B2GP-PLYP-D3(BJ)": 8.92, "CCSD(T)": 9.11}, "agreement": "They agree on its sign, and span 0.28 eV (3% of ωB97M-V's).", "of_which_eV": {"zero-point": -0.3, "spin–orbit": 0.0}}]}, {"parts": [{"species": "mmp", "name": "1-methoxy-2-methyl-2-propoxyl radical", "spins": {"mmp": "doublet", "mmp⁺": "singlet", "mmp⁻": "singlet"}, "in_ωB97M-V_eV": {"adiabatic ionisation energy, to mmp⁺ (rearranged)": 5.46, "adiabatic electron affinity": 1.93}, "notes": ["mmp⁺ has 1 stretched or broken C–C bond (2.45 Å) and 1 new C–O contact at a bonding distance (1.54 Å).", "In the search's def2-SVP, the lowest form with the neutral's bonds is a triplet 3.2 eV higher, which may not be a minimum."]}, {"species": "H", "name": "hydrogen atom", "spins": {"H": "doublet", "H⁺": "singlet", "H⁻": "singlet"}, "in_ωB97M-V_eV": {"adiabatic ionisation energy": 13.45, "adiabatic electron affinity": 0.76}}], "thresholds": [{"bond dissociation energy at 0 K": "Hmmp → mmp + H", "eV": {"ωB97M-V": 4.49, "PBE0-D3(BJ)": 4.31, "r²SCAN-D4": 4.21, "B2GP-PLYP-D3(BJ)": 4.49, "CCSD(T)": 4.57}, "agreement": "They agree on its sign, and span 0.36 eV (8% of ωB97M-V's).", "of_which_eV": {"zero-point": -0.38, "spin–orbit": 0.0}}, {"dissociative ionisation": "e⁻ + Hmmp → mmp⁺ (rearranged) + H + 2 e⁻", "eV": {"ωB97M-V": 9.95, "PBE0-D3(BJ)": 9.87, "r²SCAN-D4": 9.82, "B2GP-PLYP-D3(BJ)": 9.9, "CCSD(T)": 10.12}, "agreement": "They agree on its sign, and span 0.30 eV (3% of ωB97M-V's).", "of_which_eV": {"zero-point": -0.32, "spin–orbit": 0.0}, "dissociation_energy_of_Hmmp⁺_into_these_in_ωB97M-V_eV": 1.22}, {"dissociative ionisation": "e⁻ + Hmmp → mmp + H⁺ + 2 e⁻", "eV": {"ωB97M-V": 17.94, "PBE0-D3(BJ)": 17.95, "r²SCAN-D4": 17.82, "B2GP-PLYP-D3(BJ)": 18.07, "CCSD(T)": 18.17}, "agreement": "They agree on its sign, and span 0.35 eV (2% of ωB97M-V's).", "of_which_eV": {"zero-point": -0.38, "spin–orbit": 0.0}, "dissociation_energy_of_Hmmp⁺_into_these_in_ωB97M-V_eV": 9.22}, {"dissociative attachment": "e⁻ + Hmmp → mmp⁻ + H", "eV": {"ωB97M-V": 2.56, "PBE0-D3(BJ)": 2.52, "r²SCAN-D4": 2.43, "B2GP-PLYP-D3(BJ)": 2.49, "CCSD(T)": 2.52}, "agreement": "They agree on its sign, and span 0.13 eV (5% of ωB97M-V's).", "of_which_eV": {"zero-point": -0.41, "spin–orbit": 0.0}}, {"dissociative attachment": "e⁻ + Hmmp → mmp + H⁻", "eV": {"ωB97M-V": 3.73, "PBE0-D3(BJ)": 3.73, "r²SCAN-D4": 3.53, "B2GP-PLYP-D3(BJ)": 3.98, "CCSD(T)": 3.85}, "agreement": "They agree on its sign, and span 0.45 eV (12% of ωB97M-V's).", "of_which_eV": {"zero-point": -0.38, "spin–orbit": 0.0}}, {"ion pair": "e⁻ + Hmmp → mmp⁺ (rearranged) + H⁻ + e⁻", "eV": {"ωB97M-V": 9.19, "PBE0-D3(BJ)": 9.29, "r²SCAN-D4": 9.15, "B2GP-PLYP-D3(BJ)": 9.4, "CCSD(T)": 9.4}, "agreement": "They agree on its sign, and span 0.25 eV (3% of ωB97M-V's).", "of_which_eV": {"zero-point": -0.32, "spin–orbit": 0.0}}]}, {"parts": [{"species": "CH3OCHC(CH3)2OH", "spins": {"CH3OCHC(CH3)2OH": "doublet", "CH3OCHC(CH3)2OH⁺": "singlet", "CH3OCHC(CH3)2OH⁻": "singlet"}, "in_ωB97M-V_eV": {"adiabatic ionisation energy": 6.26, "adiabatic electron affinity": 0.38}}, {"species": "H", "name": "hydrogen atom", "spins": {"H": "doublet", "H⁺": "singlet", "H⁻": "singlet"}, "in_ωB97M-V_eV": {"adiabatic ionisation energy": 13.45, "adiabatic electron affinity": 0.76}}], "thresholds": [{"bond dissociation energy at 0 K": "Hmmp → CH3OCHC(CH3)2OH + H", "eV": {"ωB97M-V": 4.07, "PBE0-D3(BJ)": 3.9, "r²SCAN-D4": 3.85, "B2GP-PLYP-D3(BJ)": 4.0, "CCSD(T)": 4.1}, "agreement": "They agree on its sign, and span 0.25 eV (6% of ωB97M-V's).", "of_which_eV": {"zero-point": -0.38, "spin–orbit": 0.0}}, {"dissociative ionisation": "e⁻ + Hmmp → CH3OCHC(CH3)2OH⁺ + H + 2 e⁻", "eV": {"ωB97M-V": 10.33, "PBE0-D3(BJ)": 10.27, "r²SCAN-D4": 10.28, "B2GP-PLYP-D3(BJ)": 10.27, "CCSD(T)": 10.43}, "agreement": "They agree on its sign, and span 0.16 eV (2% of ωB97M-V's).", "of_which_eV": {"zero-point": -0.33, "spin–orbit": 0.0}, "dissociation_energy_of_Hmmp⁺_into_these_in_ωB97M-V_eV": 1.6}, {"dissociative ionisation": "e⁻ + Hmmp → CH3OCHC(CH3)2OH + H⁺ + 2 e⁻", "eV": {"ωB97M-V": 17.52, "PBE0-D3(BJ)": 17.54, "r²SCAN-D4": 17.45, "B2GP-PLYP-D3(BJ)": 17.57, "CCSD(T)": 17.7}, "agreement": "They agree on its sign, and span 0.25 eV (1% of ωB97M-V's).", "of_which_eV": {"zero-point": -0.38, "spin–orbit": 0.0}, "dissociation_energy_of_Hmmp⁺_into_these_in_ωB97M-V_eV": 8.79}, {"dissociative attachment": "e⁻ + Hmmp → CH3OCHC(CH3)2OH⁻ + H", "eV": {"ωB97M-V": 3.69, "PBE0-D3(BJ)": 3.73, "r²SCAN-D4": 3.65, "B2GP-PLYP-D3(BJ)": 3.72, "CCSD(T)": 3.69}, "agreement": "They agree on its sign, and span 0.08 eV (2% of ωB97M-V's).", "of_which_eV": {"zero-point": -0.44, "spin–orbit": 0.0}}, {"dissociative attachment": "e⁻ + Hmmp → CH3OCHC(CH3)2OH + H⁻", "eV": {"ωB97M-V": 3.3, "PBE0-D3(BJ)": 3.32, "r²SCAN-D4": 3.17, "B2GP-PLYP-D3(BJ)": 3.49, "CCSD(T)": 3.38}, "agreement": "They agree on its sign, and span 0.32 eV (10% of ωB97M-V's).", "of_which_eV": {"zero-point": -0.38, "spin–orbit": 0.0}}, {"ion pair": "e⁻ + Hmmp → CH3OCHC(CH3)2OH⁺ + H⁻ + e⁻", "eV": {"ωB97M-V": 9.56, "PBE0-D3(BJ)": 9.69, "r²SCAN-D4": 9.61, "B2GP-PLYP-D3(BJ)": 9.76, "CCSD(T)": 9.7}, "agreement": "They agree on its sign, and span 0.20 eV (2% of ωB97M-V's).", "of_which_eV": {"zero-point": -0.33, "spin–orbit": 0.0}}]}, {"parts": [{"species": "CH3OCH2C(CH3)OH", "spins": {"CH3OCH2C(CH3)OH": "doublet", "CH3OCH2C(CH3)OH⁺": "singlet", "CH3OCH2C(CH3)OH⁻": "singlet"}, "in_ωB97M-V_eV": {"adiabatic ionisation energy": 5.85, "adiabatic electron affinity": 0.08}}, {"species": "CH3", "name": "methyl radical", "spins": {"CH3": "doublet", "CH3⁺": "singlet", "CH3⁻": "singlet"}, "in_ωB97M-V_eV": {"adiabatic ionisation energy": 9.74, "adiabatic electron affinity": 0.05}}], "thresholds": [{"bond dissociation energy at 0 K": "Hmmp → CH3OCH2C(CH3)OH + CH3", "eV": {"ωB97M-V": 3.62, "PBE0-D3(BJ)": 3.43, "r²SCAN-D4": 3.2, "B2GP-PLYP-D3(BJ)": 3.52, "CCSD(T)": 3.66}, "agreement": "They agree on its sign, and span 0.46 eV (13% of ωB97M-V's).", "of_which_eV": {"zero-point": -0.31, "spin–orbit": 0.0}}, {"dissociative ionisation": "e⁻ + Hmmp → CH3OCH2C(CH3)OH⁺ + CH3 + 2 e⁻", "eV": {"ωB97M-V": 9.48, "PBE0-D3(BJ)": 9.39, "r²SCAN-D4": 9.22, "B2GP-PLYP-D3(BJ)": 9.43, "CCSD(T)": 9.63}, "agreement": "They agree on its sign, and span 0.41 eV (4% of ωB97M-V's).", "of_which_eV": {"zero-point": -0.28, "spin–orbit": 0.0}, "dissociation_energy_of_Hmmp⁺_into_these_in_ωB97M-V_eV": 0.75}, {"dissociative ionisation": "e⁻ + Hmmp → CH3OCH2C(CH3)OH + CH3⁺ + 2 e⁻", "eV": {"ωB97M-V": 13.36, "PBE0-D3(BJ)": 13.42, "r²SCAN-D4": 13.35, "B2GP-PLYP-D3(BJ)": 13.3, "CCSD(T)": 13.47}, "agreement": "They agree on its sign, and span 0.17 eV (1% of ωB97M-V's).", "of_which_eV": {"zero-point": -0.27, "spin–orbit": 0.0}, "dissociation_energy_of_Hmmp⁺_into_these_in_ωB97M-V_eV": 4.63}, {"dissociative attachment": "e⁻ + Hmmp → CH3OCH2C(CH3)OH⁻ + CH3", "eV": {"ωB97M-V": 3.54, "PBE0-D3(BJ)": 3.53, "r²SCAN-D4": 3.3, "B2GP-PLYP-D3(BJ)": 3.51, "CCSD(T)": 3.53}, "agreement": "They agree on its sign, and span 0.24 eV (7% of ωB97M-V's).", "of_which_eV": {"zero-point": -0.41, "spin–orbit": 0.0}}, {"dissociative attachment": "e⁻ + Hmmp → CH3OCH2C(CH3)OH + CH3⁻", "eV": {"ωB97M-V": 3.57, "PBE0-D3(BJ)": 3.5, "r²SCAN-D4": 3.33, "B2GP-PLYP-D3(BJ)": 3.57, "CCSD(T)": 3.61}, "agreement": "They agree on its sign, and span 0.28 eV (8% of ωB97M-V's).", "of_which_eV": {"zero-point": -0.34, "spin–orbit": 0.0}}, {"ion pair": "e⁻ + Hmmp → CH3OCH2C(CH3)OH⁺ + CH3⁻ + e⁻", "eV": {"ωB97M-V": 9.42, "PBE0-D3(BJ)": 9.46, "r²SCAN-D4": 9.35, "B2GP-PLYP-D3(BJ)": 9.48, "CCSD(T)": 9.57}, "agreement": "They agree on its sign, and span 0.22 eV (2% of ωB97M-V's).", "of_which_eV": {"zero-point": -0.31, "spin–orbit": 0.0}}]}], "notes": ["In ωB97M-V the lowest dissociative ionisation here is e⁻ + Hmmp → CH3OCH2C(CH3)OH⁺ + CH3 + 2 e⁻, at 9.48 eV. It's the lowest in the other methods too.", "In ωB97M-V the lowest dissociative attachment here is e⁻ + Hmmp → (CH3)2COH + CH2OMe⁻ (rearranged), at 1.75 eV. It's the lowest in the other methods too.", "Of the thresholds given, the lowest whose ion keeps its own bonds is e⁻ + Hmmp → CH3OCH2C(CH3)2 + OH⁻, at 2.42 eV."]}, "structures": [{"species": "Hmmp", "spin": "singlet", "starts_relaxed": {"by the learned potential": 32, "by DFT": 1}, "in_ωB97X-D3(BJ)": {"parts": [{"part": "CH3", "count": 1, "distances_Å": {"C–H": [1.099, 1.107, 1.107]}, "Hirshfeld_charge_e": 0.11}, {"part": "O", "count": 1, "distances_Å": {"C–O": [1.41, 1.415]}, "Hirshfeld_charge_e": -0.17}, {"part": "CH2", "count": 1, "distances_Å": {"C–H": [1.107, 1.108]}, "Hirshfeld_charge_e": 0.08}, {"part": "C", "count": 1, "distances_Å": {"C–C": 1.531}, "Hirshfeld_charge_e": 0.05}, {"part": "CH3", "count": 1, "distances_Å": {"C–C": 1.525, "C–H": [1.1, 1.101, 1.101]}, "Hirshfeld_charge_e": 0.03}, {"part": "CH3", "count": 1, "distances_Å": {"C–C": 1.532, "C–H": [1.1, 1.1, 1.102]}, "Hirshfeld_charge_e": 0.0}, {"part": "OH", "count": 1, "distances_Å": {"C–O": 1.43, "O–H": 0.967}, "Hirshfeld_charge_e": -0.09}], "zero_point_energy_eV": 4.635, "atoms_Å": "C 0.000 0.000 0.000; O -1.357 0.082 -0.374; C -2.084 1.026 0.389; C -3.500 1.122 -0.186; C -4.265 2.246 0.506; C -4.237 -0.214 -0.050; O -3.404 1.489 -1.565; H 0.108 -0.317 1.055; H 0.513 0.972 -0.128; H 0.480 -0.747 -0.648; H -1.597 2.019 0.326; H -2.116 0.721 1.454; H -4.376 2.043 1.583; H -3.742 3.205 0.375; H -5.268 2.338 0.063; H -4.357 -0.494 1.009; H -3.680 -1.016 -0.556; H -5.234 -0.133 -0.508; H -2.757 0.891 -1.961"}}, {"species": "Hmmp⁺", "spin": "doublet", "⟨S²⟩_in_ωB97M-V": 0.75, "starts_relaxed": {"by the learned potential": 60, "by DFT": 3}, "in_ωB97X-D3(BJ)": {"parts": [{"part": "CH3", "count": 1, "distances_Å": {"C–H": [1.096, 1.1, 1.1]}, "Hirshfeld_charge_e": 0.25, "Hirshfeld_spin": 0.03}, {"part": "O", "count": 1, "distances_Å": {"C–O": [1.309, 1.446]}, "Hirshfeld_charge_e": -0.05, "Hirshfeld_spin": 0.23}, {"part": "CH2", "count": 1, "distances_Å": {"C–H": [1.097, 1.1]}, "Hirshfeld_charge_e": 0.27, "Hirshfeld_spin": 0.27}, {"part": "C", "count": 1, "distances_Å": {"C–C": 1.977}, "Hirshfeld_charge_e": 0.14, "Hirshfeld_spin": 0.21}, {"part": "CH3", "count": 2, "distances_Å": {"C–C": 1.507, "C–H": [1.098, 1.101, 1.104]}, "Hirshfeld_charge_e": 0.14, "Hirshfeld_spin": 0.06}, {"part": "OH", "count": 1, "distances_Å": {"C–O": 1.344, "O–H": 0.971}, "Hirshfeld_charge_e": 0.11, "Hirshfeld_spin": 0.16}], "zero_point_energy_eV": 4.58, "atoms_Å": "C 0.000 0.000 0.000; O -1.150 0.448 -0.754; C -1.921 1.376 -0.247; C -3.305 0.516 0.872; C -4.137 1.706 1.274; C -3.889 -0.493 -0.077; O -2.579 -0.066 1.843; H 0.477 0.854 0.502; H 0.682 -0.454 -0.728; H -0.335 -0.750 0.731; H -1.484 2.043 0.512; H -2.602 1.816 -0.987; H -4.972 1.334 1.892; H -4.568 2.212 0.400; H -3.565 2.435 1.870; H -3.150 -1.255 -0.354; H -4.292 -0.014 -0.979; H -4.719 -0.993 0.451; H -2.467 0.519 2.610"}}], "run_times": ["search over shapes, conformers and spins, with the learned potential OrbMol-v2, 6 runs (8 to 19 atoms): 12 to 65 s each on 4 vCPUs (AMD EPYC, Intel Xeon).", "ωB97X-D3(BJ) relaxations of a neutral species, with its vibrations, and its single points in four functionals and with spin–orbit coupling, and its ions at that structure, its Hartree–Fock orbitals and its dipole in small fields, in PySCF, 5 runs (15 to 19 atoms): 459 to 1,069 s each on 8 vCPUs (AMD EPYC).", "CCSD(T) in a quadruple-zeta basis, in PySCF, 24 runs (15 to 19 atoms): 220 to 6,564 s each on 16 vCPUs (AMD EPYC, Intel Xeon).", "search over the ions' shapes, conformers and spins, with the learned potential OrbMol-v2, 8 runs (4 to 19 atoms): 24 to 437 s each on 4 vCPUs (AMD EPYC).", "ωB97X-D3(BJ) relaxations of a cation, with its vibrations, and its single points in four functionals and with spin–orbit coupling, in PySCF, 5 runs (15 to 19 atoms): 213 to 1,024 s each on 8 vCPUs (AMD EPYC).", "ωB97X-D3(BJ) relaxations of an anion, in PySCF (19 atoms): 330 s on 8 vCPUs (AMD EPYC).", "ωB97X-D3(BJ) relaxations of a neutral species, with its vibrations, and its single points in four functionals and with spin–orbit coupling, and its ions at that structure, its Hartree–Fock orbitals and its dipole in small fields, in PySCF, 5 runs (1 to 11 atoms): 6 to 483 s each on 4 vCPUs (AMD EPYC).", "CCSD(T) in a quadruple-zeta basis, in PySCF, 3 runs (11 atoms): 52 to 378 s each on 8 vCPUs (AMD EPYC).", "ωB97X-D3(BJ) relaxations of a cation, with its vibrations, and its single points in four functionals and with spin–orbit coupling, in PySCF, 5 runs (1 to 11 atoms): 4 to 397 s each on 4 vCPUs (AMD EPYC).", "ωB97X-D3(BJ) relaxations of an anion, with its vibrations, and its single points in four functionals and with spin–orbit coupling, in PySCF, 5 runs (1 to 11 atoms): 4 to 631 s each on 4 vCPUs (AMD EPYC).", "CCSD(T) in a quadruple-zeta basis, in PySCF, 12 runs (1 to 8 atoms): 4 to 115 s each on 4 vCPUs (AMD EPYC).", "ωB97X-D3(BJ) relaxations of an anion, with its vibrations, and its single points in four functionals and with spin–orbit coupling, in PySCF, 4 runs (15 to 18 atoms): 398 to 788 s each on 8 vCPUs (AMD EPYC)."]}